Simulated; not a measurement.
{"formula": "HfV6Sn4", "space_group": "R-3m", "property": "a calculation that gave no result", "of": {"calculation": "magnetocrystalline anisotropy", "settings": {"functional": "r2SCAN", "self-consistent": false}}, "method": {"name": "magnetocrystalline anisotropy, for the crystal as relaxed in r²SCAN", "program": "dft"}, "notes": ["The remaining notes are on the crystal's structure and ground state.", "r²SCAN can give a metal moments that are too large, or that the real one lacks, and can choose the wrong order."], "caution": "The crystal's structure or ground state is in some doubt; see the notes after the results.", "structure": {"cell": {"a": 5.494, "c": 21.807}, "sites": [["Hf", "3a", 0, 0, 0], ["V", "18h", 0.1531, 0.8469, 0.4389], ["Sn", "6c", 0, 0, 0.1298], ["Sn", "6c", 0, 0, 0.3296]], "relaxed_in": "r²SCAN", "starting_structure": "a calculated one from the Open Quantum Materials Database"}, "ground_state": {"method": "r²SCAN", "program": "dft", "energy_above_hull_meV_per_atom": 55, "magnetic_order": "ferrimagnetic", "kind_of_order_is_decided_in_this_method": false}, "notes_on_the_results": {"notes": ["The anisotropy is not settled, since the spins' response to spin–orbit coupling comes out unstable. An unstable response may be the method's fault, or the calculated collinear order may be no minimum.", "The remaining notes are on the crystal's structure and ground state.", "The magnetic order is undecided, since the lowest states are too close to rank with confidence.", "In its magnetic order, a distortion strains the crystal by up to 0.4% and shifts atoms by up to 0.03 Å, which is averaged out in the structure that is given."]}, "run_times": {"this_calculation": ["r²SCAN single point with force-theorem magnetic anisotropy, stopped by an error, 3 runs (11 atoms, 192 k-points, spin-polarised): 72 s to 3.7 min each on 16 vCPUs (AMD EPYC), summing to 6.3 min."]}}